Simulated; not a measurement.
{"formula": "BiCu2F8", "space_group": "I222", "property": "electric field gradients and quadrupole couplings", "method": {"name": "r²SCAN+U (U = 3 eV on Cu)", "program": "dft", "known_error": "In our tests on 74 crystals, none a known magnet or with a U, 83 quadrupole couplings lay typically 10% from the measured ones, but small ones can be far off, and in four salts with nearly degenerate d orbitals Fe's Mössbauer splittings were mostly 1.6 to 3 times too large."}, "notes": ["The gradients are for atoms at rest. Vzz is the tensor's principal value of largest size. A coupling is the size of eQVzz/h, for the isotope's tabulated quadrupole moment Q (Stone, IAEA, INDC(NDS)-0833, 2021, and for Bi arXiv:2503.19488). A site's number counts its element's sites in the structure's order. The gradients are calculated with harder PAW data than usual, which can change the gradients at elements other than Bi by about a tenth.", "Spin–orbit coupling is left out, which can move the gradients at and beside Bi. In our tests it moved some heavy elements' by next to nothing, and Bi's in Bi₂Se₃ by over half.", "The gradients are those of the magnetic state, whose order, uneven filling of the orbitals or slight distortion can give a site a gradient or an asymmetry that the structure's symmetry forbids. Where it makes a site's atoms differ, the largest is given. An NQR line leaves out the hyperfine field of that order, which would split it.", "The remaining notes are on the crystal's structure and ground state.", "r²SCAN+U can choose the wrong magnetic order, or give one to a crystal that really has none."], "caution": "Some of these results are doubtful; see the notes after them.", "structure": {"cell": {"a": 5.115, "b": 5.454, "c": 10.326}, "sites": [["Bi", "2a", 0, 0, 0], ["Cu", "4j", 0, 0.5, 0.2235], ["F", "8k", 0.1875, 0.317, 0.9014], ["F", "8k", 0.2198, 0.3525, 0.6506]], "relaxed_in": "r²SCAN+U (U = 3 eV on Cu)", "starting_structure": "a calculated one from the Alexandria database"}, "values": {"sites": {"Bi": {"Vzz_1e21_V_per_m2": 13.0, "asymmetry": 0.99, "isotope": "209Bi", "quadrupole_coupling_size_MHz": 133, "highest_NQR_line_MHz": 20.3}, "Cu": {"Vzz_1e21_V_per_m2": -19.4, "asymmetry": 0.05, "isotope": "63Cu", "quadrupole_coupling_size_MHz": 103, "highest_NQR_line_MHz": 51.7}, "F1": {"Vzz_1e21_V_per_m2": 12.9, "asymmetry": 0.58}, "F2": {"Vzz_1e21_V_per_m2": 12.4, "asymmetry": 0.39}}}, "ground_state": {"method": "r²SCAN+U", "program": "dft", "energy_above_hull_meV_per_atom": 61, "magnetic_order": "ferromagnetic", "kind_of_order_is_decided_in_this_method": false}, "notes_on_the_results": {"notes": ["By Löwdin's projections, Bi's p orbital along the axis of Vzz holds 0.41 electrons, and the two across it 0.44 each on average. These counts move charge from anions to cations, so they compare only between sites with like neighbours, and to about 0.03 electron. In our tests an imbalance of under 0.2 electron followed the gradient poorly.", "At Cu, F1 and F2, a coarser mesh of k-points may change the gradient by up to a quarter, or by 0.04 × 10²¹ V/m² where it is small.", "Where the asymmetry is near 1, Vzz's sign and axis say little.", "The remaining notes are on the crystal's structure and ground state.", "The crystal's relaxation began in space group I422 with 11 atoms in the primitive cell, and didn't keep that symmetry.", "The magnetic order is undecided, since the lowest states are too close to rank with confidence.", "The electrons with a U may settle in several states, and this is the lowest that a search found in this cell.", "The crystal comes out as a metal with its U, which suits insulators: a U favours moments, and an order of charges or orbitals that would open a gap can be missed."]}, "run_times": {"this_property": ["r²SCAN+U single point with electric field gradients (22 atoms, 800 k-points, spin-polarised, 800 eV cutoff): 7.5 min on 32 vCPUs (AMD EPYC).", "r²SCAN+U single point with electric field gradients (22 atoms, 375 k-points, spin-polarised, 800 eV cutoff): 5.5 min on 16 vCPUs (AMD EPYC).", "r²SCAN+U single point (22 atoms, 375 k-points, spin-polarised): 3.2 min on 16 vCPUs (AMD EPYC).", "Together these used 6.3 vCPU-hours."]}}